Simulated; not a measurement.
{"material": "amorphous SiO₂/largely crystalline HfO₂ with an oxide layer of Pb", "family": "dipole layers between amorphous silica and largely crystalline hafnia", "design": {"dopant": "Pb", "codopant": null, "share": 50}, "added_cations_1e14_per_cm2": {"Pb": 7.26}, "method": "Learned potentials made this structure. NEP89 quenched the two films, and PET-MAD relaxed them, and then, with every mass set to 25 u, melted the middle of the stack at 5000 K, held it at 3200 K for 4.5 ps, cooled it to 1400 K in 9 ps and then to 100 K, and relaxed it. r²SCAN at 500 eV (PAW, Γ point, dipole correction) then relaxed it for up to 12 steps, towards 0.12 eV/Å. Atoms tagged 0 stayed where the potentials put them, and those tagged 2 moved as one body. The undoped stacks' and crystalline oxides' values were calculated beforehand in the DFT code, with the same PAW files. A threshold shift is the vacuum step of a blank, which is the same stack with a layer of HfO₂, less this stack's.", "check_against_measurements": "This method missed its check: for six elements, differences between mean shifts were 0.32 V off, where 0.25 was allowed and predicting no change gives 0.44. That supports a large change's direction, and not its size. The other quantities are unchecked. No measured shift was compared for Pb.", "limits": "There is no silicon channel, gate metal or fixed charge, and the layer was put at the interface by hand. The potentials have no explicit long-range electrostatics. PET-MAD's energies favour large dipoles more than r²SCAN's do, so it probably exaggerates differences between layers. The slab's free faces can set its gap. The melt's height is fixed by an assumed volume for each oxide, which the added thickness mostly repeats.", "note": "This is one small glass. Its step scatters from glass to glass by 0.6 to 1.2 V, depending on the layer, so only the mean of many is a prediction. A state's shares are as the DFT code divides it among the atoms, and another division would give other shares.", "zero_of_the_shifts": "The blank only adds HfO₂ to HfO₂, which should shift nothing, yet its vacuum step lies 0.26 ± 0.05 V from that of the stack with no layer, for an unknown cause. So the zero of these shifts is unsure by about that much, and those from the blank were mostly more negative than the measured ones.", "threshold_shift_of_all_cells_V": {"mean": -0.876, "standard_error": 0.071, "cells": 128, "mean_from_the_stack_with_no_layer": -0.611}, "r2SCAN": {"vacuum_step_hafnia_less_silica_eV": -0.759, "slab_gap_eV": 3.258, "highest_filled_state_shares": {"O": 0.73, "Si": 0.01, "Hf": 0.03, "Pb": 0.23}, "lowest_empty_state_shares": {"O": 0.39, "Si": 0.01, "Hf": 0.04, "Pb": 0.56}, "threshold_shift_V": -0.531, "largest_force_left_eV_per_angstrom": 0.095, "dopants": {"Pb": {"effective_coordination_number": 3.08, "oxygen_bond_angstrom": 2.309, "share_of_its_oxygens_on_Si": 0.13, "share_of_its_oxygens_on_Hf": 0.87}}, "Si_O_Si_bridges": 46, "oxygens_on_one_Si": 4, "O_O_bonds": 0}, "structure_from_the_learned_potentials": {"cell_angstrom": [10.5, 10.5, 30.0], "elements": "O Si O Si O O O Si Si Si Si O O O O O O O Si O O O O O O O O Si Si O O O Si Si Si Si O O O O O Si O Si Si O O Si O O O Si Si Si O O Si O O O O O O O O O O Si Si O O Si O O O Hf Hf O O O O Hf Hf O O Hf O O O Hf Hf O Hf O O O O O O Hf Hf Hf O Hf Hf O O O O O O O O O Hf Hf Hf O O O O Hf Hf O O O Hf O O Hf O Hf Hf O Hf O O O O Hf O O O O O O Pb Pb O O Pb Pb Pb O Pb Pb O O Pb O", "tags": "0001110010001000011100110010001011000011000011100001111111001111101111101221112211222212211111211122221112111111111222212222221111212121221222221111111111111111", "positions_angstrom": [[5.39, 8.342, 5.951], [2.246, 3.444, 6.034], [2.34, 6.485, 8.018], [3.546, 8.982, 10.988], [9.113, 5.137, 10.883], [6.231, 9.264, 13.257], [1.194, 2.421, 5.317], [0.856, 8.887, 6.533], [7.747, 4.46, 10.225], [4.861, 2.137, 6.649], [2.404, 6.354, 6.389], [0.125, 1.775, 7.642], [9.52, 9.696, 10.577], [1.341, 10.381, 6.095], [5.27, 7.155, 8.266], [6.27, 3.005, 6.661], [5.158, 4.375, 8.509], [3.178, 3.729, 9.985], [1.878, 1.125, 11.218], [5.481, 6.781, 12.818], [3.773, 2.955, 5.742], [7.704, 4.504, 8.545], [4.484, 8.147, 14.958], [4.052, 4.64, 12.255], [3.962, 6.274, 6.021], [1.108, 8.76, 8.13], [2.469, 8.047, 10.237], [6.443, 4.4, 7.514], [5.823, 9.786, 6.564], [7.312, 9.922, 5.975], [6.996, 0.592, 15.03], [1.628, 7.661, 5.794], [5.617, 5.225, 12.402], [6.744, 1.745, 11.004], [0.986, 2.712, 8.622], [5.941, 8.342, 9.122], [6.418, 5.698, 6.522], [5.719, 9.681, 8.193], [3.052, 0.038, 10.934], [10.323, 8.421, 12.774], [4.353, 1.982, 8.2], [0.433, 1.247, 6.138], [5.031, 0.62, 6.091], [8.786, 10.09, 6.528], [9.903, 9.83, 12.15], [5.016, 8.658, 10.405], [3.683, 8.652, 12.559], [1.553, 7.498, 9.032], [9.752, 8.802, 6.265], [9.444, 0.815, 5.676], [1.853, 4.984, 5.699], [2.77, 3.94, 11.542], [0.173, 5.116, 10.344], [5.002, 8.198, 13.434], [0.703, 0.408, 12.135], [2.432, 2.412, 12.093], [7.107, 0.128, 13.518], [5.367, 2.42, 10.486], [0.121, 3.906, 9.269], [8.699, 10.322, 8.143], [7.505, 8.362, 9.523], [6.449, 5.157, 10.947], [6.538, 1.327, 12.542], [0.394, 6.585, 9.704], [1.379, 1.68, 9.805], [2.088, 3.343, 7.633], [1.338, 4.777, 11.468], [8.25, 9.84, 9.604], [4.512, 3.131, 9.312], [7.855, 2.919, 10.766], [8.666, 10.44, 13.004], [5.295, 6.881, 6.664], [8.63, 9.013, 16.779], [7.84, 0.588, 24.679], [7.512, 9.338, 22.866], [7.215, 5.999, 20.036], [9.322, 9.061, 20.709], [7.733, 9.676, 19.918], [10.281, 0.593, 24.628], [4.984, 9.344, 22.67], [2.204, 9.46, 17.931], [0.73, 2.288, 16.975], [1.15, 4.088, 23.154], [2.59, 4.087, 24.681], [5.031, 7.592, 24.628], [8.986, 5.838, 24.254], [8.157, 3.899, 17.7], [7.84, 4.088, 24.683], [2.263, 2.338, 22.867], [1.514, 2.386, 20.231], [9.635, 5.576, 17.116], [5.588, 5.64, 18.841], [8.292, 2.994, 19.418], [6.154, 0.674, 21.102], [2.59, 0.587, 24.681], [10.486, 3.972, 16.286], [3.787, 8.226, 20.168], [1.325, 0.51, 20.992], [7.512, 2.339, 22.867], [3.735, 5.837, 24.256], [3.736, 9.336, 24.254], [6.4, 4.089, 23.156], [0.968, 9.222, 15.238], [0.027, 5.871, 20.504], [2.188, 9.368, 19.966], [2.262, 9.338, 22.866], [6.261, 2.418, 18.875], [0.073, 9.289, 19.218], [0.415, 5.562, 18.632], [1.034, 4.195, 21.056], [10.096, 0.702, 16.804], [8.083, 6.465, 18.228], [8.789, 4.646, 20.337], [6.251, 7.515, 20.968], [5.125, 2.343, 20.567], [1.149, 0.588, 23.155], [8.986, 2.338, 24.256], [10.281, 4.093, 24.625], [10.235, 2.345, 22.67], [8.906, 7.173, 20.682], [7.841, 7.588, 24.68], [1.15, 7.588, 23.153], [8.986, 9.338, 24.255], [2.59, 7.586, 24.679], [10.234, 9.347, 22.669], [10.234, 5.847, 22.669], [5.602, 9.395, 20.171], [3.392, 3.166, 20.337], [10.137, 2.359, 19.182], [0.138, 9.275, 17.154], [2.262, 5.837, 22.866], [0.135, 7.449, 14.516], [6.4, 7.588, 23.155], [3.913, 0.296, 19.836], [6.399, 0.587, 23.154], [1.119, 7.63, 20.974], [7.513, 5.837, 22.868], [10.281, 7.593, 24.625], [6.332, 4.032, 20.972], [3.735, 2.337, 24.256], [4.985, 2.344, 22.672], [5.03, 4.092, 24.627], [5.031, 0.59, 24.627], [4.984, 5.847, 22.671], [0.234, 7.266, 16.633], [9.11, 6.079, 14.991], [5.881, 4.05, 17.328], [3.868, 0.486, 17.562], [1.76, 6.494, 14.314], [7.219, 0.434, 10.199], [2.412, 0.136, 14.274], [3.832, 5.95, 20.497], [6.749, 7.77, 16.842], [6.488, 4.474, 13.522], [8.646, 4.227, 13.802], [2.979, 6.893, 16.039], [2.122, 2.046, 18.377], [5.713, 9.323, 18.17], [7.752, 0.526, 17.099], [2.052, 1.71, 15.684]]}, "structure_after_r2SCAN": {"cell_angstrom": [10.5, 10.5, 30.0], "elements": "O Si O Si O O O Si Si Si Si O O O O O O O Si O O O O O O O O Si Si O O O Si Si Si Si O O O O O Si O Si Si O O Si O O O Si Si Si O O Si O O O O O O O O O O Si Si O O Si O O O Hf Hf O O O O Hf Hf O O Hf O O O Hf Hf O Hf O O O O O O Hf Hf Hf O Hf Hf O O O O O O O O O Hf Hf Hf O O O O Hf Hf O O O Hf O O Hf O Hf Hf O Hf O O O O Hf O O O O O O Pb Pb O O Pb Pb Pb O Pb Pb O O Pb O", "tags": "0001110010001000011100110010001011000011000011100001111111001111101111101221112211222212211111211122221112111111111222212222221111212121221222221111111111111111", "positions_angstrom": [[5.39, 8.342, 5.951], [2.246, 3.444, 6.034], [2.34, 6.485, 8.018], [3.554, 8.976, 10.986], [9.136, 5.133, 10.876], [6.275, 9.222, 13.117], [1.194, 2.421, 5.317], [0.856, 8.887, 6.533], [7.775, 4.439, 10.226], [4.861, 2.137, 6.649], [2.404, 6.354, 6.389], [0.125, 1.775, 7.642], [9.56, 9.7, 10.527], [1.341, 10.381, 6.095], [5.27, 7.155, 8.266], [6.27, 3.005, 6.661], [5.158, 4.375, 8.509], [3.214, 3.73, 9.999], [1.906, 1.13, 11.196], [5.492, 6.753, 12.774], [3.773, 2.955, 5.742], [7.704, 4.504, 8.545], [4.606, 8.158, 14.933], [4.121, 4.575, 12.289], [3.962, 6.274, 6.021], [1.108, 8.76, 8.13], [2.477, 8.051, 10.224], [6.443, 4.4, 7.514], [5.823, 9.786, 6.564], [7.312, 9.922, 5.975], [7.058, 0.368, 15.018], [1.628, 7.661, 5.794], [5.689, 5.188, 12.426], [6.783, 1.732, 11.011], [0.986, 2.712, 8.622], [5.941, 8.342, 9.122], [6.418, 5.698, 6.522], [5.719, 9.681, 8.193], [3.077, 0.037, 10.923], [10.476, 8.424, 12.637], [4.353, 1.982, 8.2], [0.433, 1.247, 6.138], [5.031, 0.62, 6.091], [8.786, 10.09, 6.528], [9.977, 9.831, 12.09], [5.018, 8.656, 10.398], [3.697, 8.636, 12.553], [1.553, 7.498, 9.032], [9.752, 8.802, 6.265], [9.444, 0.815, 5.676], [1.853, 4.984, 5.699], [2.816, 3.937, 11.559], [0.196, 5.11, 10.349], [5.044, 8.177, 13.386], [0.728, 0.439, 12.098], [2.465, 2.405, 12.078], [7.164, 0.054, 13.472], [5.404, 2.402, 10.484], [0.121, 3.906, 9.269], [8.699, 10.322, 8.143], [7.508, 8.357, 9.509], [6.474, 5.113, 10.946], [6.602, 1.311, 12.555], [0.405, 6.578, 9.704], [1.423, 1.682, 9.78], [2.088, 3.343, 7.633], [1.374, 4.77, 11.461], [8.258, 9.829, 9.601], [4.538, 3.122, 9.323], [7.901, 2.889, 10.733], [8.722, 10.373, 12.958], [5.295, 6.881, 6.664], [8.99, 9.176, 16.606], [8.332, 0.774, 24.41], [8.003, 9.524, 22.596], [7.646, 6.223, 19.799], [9.669, 9.288, 20.497], [8.141, 9.858, 19.558], [10.772, 0.779, 24.359], [5.475, 9.53, 22.4], [2.596, 9.595, 17.736], [0.916, 2.515, 16.699], [1.641, 4.274, 22.885], [3.081, 4.273, 24.412], [5.522, 7.778, 24.358], [9.477, 6.024, 23.985], [8.345, 4.232, 17.697], [8.331, 4.274, 24.414], [2.754, 2.524, 22.597], [1.815, 2.585, 19.927], [9.854, 5.754, 16.947], [5.949, 5.875, 18.702], [8.509, 3.228, 19.366], [6.648, 0.856, 20.842], [3.082, 0.773, 24.411], [10.357, 4.055, 15.977], [4.244, 8.443, 19.909], [1.797, 0.714, 20.725], [8.004, 2.525, 22.598], [4.226, 6.023, 23.986], [4.227, 9.522, 23.985], [6.891, 4.275, 22.886], [1.244, 9.388, 15.047], [0.45, 6.036, 20.238], [2.574, 9.511, 19.766], [2.754, 9.524, 22.597], [6.519, 2.565, 18.612], [0.468, 9.461, 19.054], [0.745, 5.585, 18.353], [1.485, 4.402, 20.798], [10.451, 0.847, 16.679], [8.428, 6.777, 18.024], [9.207, 4.896, 20.179], [6.732, 7.758, 20.729], [5.426, 2.429, 20.302], [1.64, 0.774, 22.886], [9.477, 2.524, 23.987], [10.772, 4.279, 24.355], [10.726, 2.531, 22.401], [9.368, 7.399, 20.461], [8.332, 7.774, 24.411], [1.641, 7.774, 22.883], [9.477, 9.524, 23.986], [3.081, 7.772, 24.409], [10.725, 9.533, 22.399], [10.725, 6.033, 22.4], [6.042, 9.594, 19.93], [3.746, 3.322, 19.997], [10.351, 2.548, 19.085], [0.472, 9.439, 16.992], [2.754, 6.022, 22.597], [0.434, 7.589, 14.4], [6.891, 7.774, 22.885], [4.368, 0.533, 19.609], [6.89, 0.773, 22.885], [1.638, 7.762, 20.698], [8.004, 6.023, 22.599], [10.772, 7.779, 24.356], [6.847, 4.1, 20.678], [4.226, 2.523, 23.987], [5.476, 2.53, 22.403], [5.521, 4.278, 24.358], [5.522, 0.776, 24.357], [5.475, 6.033, 22.401], [0.598, 7.411, 16.506], [9.323, 6.339, 14.901], [6.118, 4.272, 17.187], [4.265, 0.598, 17.334], [1.988, 6.518, 14.211], [7.226, 0.411, 10.205], [2.734, 0.346, 14.207], [4.2, 6.146, 20.245], [7.075, 8.0, 16.515], [6.62, 4.503, 13.534], [8.884, 4.404, 13.802], [3.148, 6.834, 16.002], [2.349, 2.279, 18.055], [6.089, 9.591, 17.892], [8.036, 0.656, 17.018], [2.093, 2.088, 15.254]]}, "run_times": ["melt and quench of 2 cells with the learned potential PET-MAD, 64 runs (160 atoms): 1,930 to 5,071 s each on 4 vCPUs (AMD EPYC, Intel Xeon).", "r²SCAN relaxation, 128 runs (160 atoms): 90 to 915 s each on 16 vCPUs (AMD EPYC, Intel Xeon).", "HSE06 single point, 4 runs (160 atoms): 415 to 471 s each on 16 vCPUs (AMD EPYC)."]}